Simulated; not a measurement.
{"formula": "SrHI3O9", "space_group": "P2_1/c", "property": "relaxed structure and ground state", "method": {"name": "optB88-vdW", "program": "VASP 6.6.1", "in_general": "The crystal is relaxed with density functional theory in VASP, a plane-wave PAW code, using optB88-vdW, a nonlocal van der Waals functional, with spin. DFT starts from a learned potential's guess (PET-MAD or PET-OMat) where that lies near the starting structure, and from the starting structure too where the guess goes far. A few collinear magnetic orders are tried wherever a moment survives, and the relaxation keeps the starting symmetry unless such an order lowers it. All this is at 0 K, for perfectly ordered crystals, without zero-point energy, spin–orbit coupling or a Hubbard U. VASP gives the energies, forces and stresses, and our own optimiser moves the atoms and the cell, with the stress corrected for the finite cutoff."}, "structure": {"cell": {"a": 7.078, "b": 15.975, "c": 7.35, "beta": 93.29}, "sites": [["Sr", "4e", 0.2422, 0.0427, 0.3803], ["H", "4e", 0.0493, 0.6297, 0.8073], ["I", "4e", 0.1499, 0.2295, 0.034], ["I", "4e", 0.2665, 0.5267, 0.3815], ["I", "4e", 0.3815, 0.6875, 0.8586], ["O", "4e", 0.1138, 0.517, 0.1733], ["O", "4e", 0.1371, 0.1841, 0.2665], ["O", "4e", 0.1587, 0.1624, 0.6231], ["O", "4e", 0.1727, 0.0562, 0.0219], ["O", "4e", 0.1746, 0.6113, 0.7603], ["O", "4e", 0.2172, 0.742, 0.4649], ["O", "4e", 0.4125, 0.2175, 0.0164], ["O", "4e", 0.4429, 0.6157, 0.0451], ["O", "4e", 0.4794, 0.0255, 0.8023]], "relaxed_in": "optB88-vdW", "starting_structure": "a calculated one from the Open Quantum Materials Database", "before_relaxation": {"space_group": "P2_1/c", "cell": {"a": 6.987, "b": 15.782, "c": 7.273, "beta": 93.35}, "sites": [["Sr", "4e", 0.2431, 0.0421, 0.3818], ["H", "4e", 0.044, 0.6308, 0.8079], ["I", "4e", 0.1469, 0.2299, 0.0326], ["I", "4e", 0.2676, 0.5269, 0.3857], ["I", "4e", 0.3812, 0.6879, 0.8569], ["O", "4e", 0.1152, 0.5178, 0.1747], ["O", "4e", 0.1366, 0.1853, 0.27], ["O", "4e", 0.1562, 0.1611, 0.6247], ["O", "4e", 0.1704, 0.0576, 0.0233], ["O", "4e", 0.1725, 0.6124, 0.7589], ["O", "4e", 0.215, 0.7399, 0.4627], ["O", "4e", 0.4126, 0.218, 0.0163], ["O", "4e", 0.4408, 0.6156, 0.046], ["O", "4e", 0.4823, 0.0265, 0.8063]]}}, "values": {"volume_Å3_per_atom": 14.82, "density_g_per_cm3": 4.91, "formation_energy_eV_per_atom": -1.007, "band_gap_eV": 3.03, "least_direct_gap_eV": 3.03, "magnetic_order": "none"}, "notes_on_the_results": {"notes": ["Relaxed SrHI₃O₉: space group P2_1/c, 56 atoms in the primitive cell, 14.82 Å³ per atom, 4.91 g/cm³", "Neighbours: Sr has 9 O (8 at 2.51 to 2.70 and 1 at 3.11 Å) [1 more O at 3.45 Å]. H has 1 O at 1.01 Å, and faces 1 O at 1.67 Å (O–H···O 178°). I1 and I3 have 4 O (3 at 1.82 to 2.01 and 1 at 2.26 to 2.40 Å). I2 has 3 O (2 at 1.83 and 1 at 1.85 Å) [IO₃ trigonal pyramid]. O1 has 1 I at 1.83 Å and 2 Sr at 2.56 and 2.57 Å. O2 has 2 I at 1.86 and 2.40 Å and 1 Sr at 2.51 Å. O3 has 1 H at 1.67 Å on another atom, 1 I at 1.85 Å and 1 Sr at 2.70 Å. O4 and O9 have 1 I at 1.83 to 1.85 Å and 1 Sr at 2.66 to 2.68 Å. O5 has 1 H at 1.01 Å, 1 I at 2.01 Å and 1 Sr at 2.65 Å. O6 has 1 I at 1.83 Å. O7 has 2 I at 1.88 and 2.26 Å (121° apart). O8 has 1 I at 1.82 Å and 2 Sr at 2.55 and 3.11 Å.", "Formation energy: −1.007 eV per atom, from fcc Sr (space group Fm-3m), H₂ molecules, solid I₂ (space group Cmce) and O₂ molecules.", "Magnetism: no moments survive from a start with parallel spins.", "Band gap (optB88-vdW): 3.03 eV, direct, at the zone-boundary point k = (0.5, 0, 0). Here k is in the reciprocal axes of the conventional cell."]}, "run_times": {"this_calculation": ["The learned potential PET-MAD, first guess at the structure, which DFT may not use (56 atoms): 27 s on 4 vCPUs (AMD EPYC).", "VASP, optB88-vdW single point, 2 runs (56 atoms): 7.9 min (8 k-points, spin-polarised, light settings) and 11 min (24 k-points) on 32 vCPUs (AMD EPYC).", "The learned potential PET-OMat, finite-difference Hessian to precondition DFT's relaxation (56 atoms): 18 s on 4 vCPUs (AMD EPYC).", "VASP, optB88-vdW relaxation (56 atoms, 8 k-points, 5 steps): 21 min on 32 vCPUs (AMD EPYC).", "VASP, optB88-vdW single point with band energies (56 atoms, 12 k-points, bands at 61 k-points): 23 min on 32 vCPUs (AMD EPYC).", "Together these used 33 vCPU-hours."]}}